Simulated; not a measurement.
{"subject": "A step of wet etching: the Al–Sb bond of Al(OH)₂(H₂O)–SbH₂, attacked in water by OH⁻, with 3 further water molecules", "context": "The cluster is a free molecule that stands for one site of AlSb, with no lattice to hold it. A metal starts with at most four neighbours here, fewer than it has in many solids, and so may react far more easily than its film. Its levels include its uptake of water, which is taken to be fast, so they aren't like for like with a nonmetal's. It can take up only the case's own few waters, which it shares with any second metal, so it may still have too few. The etchant is met in TMAH, KOH and ammonia baths. Clusters and etchants are crossed systematically, so this needn't be a workable etch, and one step's rate isn't a film's etch rate.", "cluster_smiles": "[OH][Al:1]([OH])(<-[OH2])[SbH2:2]", "etchant_smiles": "[OH-:3]", "numbered_atoms": "1 is the centre, 2 leaves it, and 3 or an atom like it attacks. Protons on N, O, S and halogens are free to move, so the names are of the starting forms.", "total_charge": -1, "method": {"search": "A learned potential (OrbMol-v2), with a correction for the solvent that we fitted to DFT, searched at random for the complexes, intermediates and saddles, with protons passing directly or by way of the other molecules. It kept only paths on which the named etchant breaks the named bond, though a water may bind the centre too, and which leave the cluster's other bonds whole. So an attack by another of the molecules, on another bond or on a capping group may be faster. Most of that search ran on a quicker network that we taught to copy the potential, which then refined the lowest. A second search tried more of the waters on each metal, and other ways of sharing them and their protons, at the minima and saddles of the likelier paths, and a third did so again at those that then seemed to decide the barrier. DFT converged those that seemed clearly lower, and ωB97M-V chose among them. B3LYP-D4 binds each of a metal's ligands about 10 kJ/mol more weakly than ωB97M-V. That, and its liking for H₃O⁺, were then allowed for in choosing those forms, the paths and the side wells. All structures are closed shells, so no path by way of radicals, or of the solid's own electrons and holes, was searched.", "structures_and_vibrations": "B3LYP-D4 in PySCF, in a C-PCM continuum of water with SMD's radii (but at least 2 Å for metals), then converged the lowest candidates, followed each saddle downhill to both its ends by relaxations in short steps, and gave the vibrations, by differences of its forces. Its basis is def2-SVP on H to F, and def2-TZVP on heavier atoms without the main groups' f functions, with diffuse functions on N, chalcogens and halogens. Every structure, vibration and energy here is from DFT or beyond. ", "energies": "Final energies are single points by PySCF, in the def2-TZVPD basis with density fitting, in SMD's continuum of water at 25 °C, with SMD18's radii for Br and I and at least 2 Å for each metal. Elements past Kr have def2's scalar-relativistic core potentials, and there is no other relativity, no spin–orbit coupling and no counterpoise correction. The second continuum is C-PCM, with 1.2 times the van der Waals radii (1.32 Å for H, and at least 2.4 Å for metals) and no surface tensions. The values in a vacuum are on the same structures. There most ions with two or more negative charges don't bind their last electrons, which only the basis holds in. CCSD(T) is a composite estimate of its basis limit in a vacuum, with ωB97M-V's solvation energy added: Hartree–Fock in quadruple zeta, MP2's correlation extrapolated from triple and quadruple zeta (both by PySCF), and Psi4's DLPNO-CCSD(T) less its local MP2 in triple zeta, with its normal cut-offs, but for a tight one on pairs and looser ones on triples. The bases are jun-cc-pV(n+d)Z for H, B to F and Al to Cl, cc-pwCVnZ for the d block, and aug-cc-pwCVnZ less its highest diffuse shell for the heavier p block, with core potentials from Cu on. The d block's outer cores and the heavier p block's d shells are correlated, and other cores are frozen. On 14 small reactions of ours, the local approximation was 0.014 eV (0.6% of their mean size) from canonical CCSD(T) on average, and at most 0.04 eV (3%), and bound every complex a little too weakly.", "charges_and_bond_orders": "Charges, Wiberg's bond orders (both in intrinsic atomic orbitals) and frontier levels are ωB97M-V's in SMD. Atoms are numbered by their lines in that point's own structure, and angles are in degrees.", "free_energies": "A free energy adds to each method's energy the zero-point and thermal terms of a rigid rotor and harmonic oscillator, with Grimme's free-rotor entropy for soft modes, at 1 mol/L. Each state is the lowest arrangement that was found for it, with no symmetry number or entropy of conformers, so values are for one bond. Changes of conformer and of hydrogen bonds, the moves of protons away from an intermediate's centre or within the reactants' and products' complexes, and a metal's uptake of water are all taken to be fast.", "barriers_and_rates": "The barrier is the largest rise in free energy along the path, from the separate reactants, their complex, or any intermediate that is reached before that rise's top. B3LYP-D4, with estimated thermal terms, judges which minima off the path are so reached. But where such a minimum seemed deep enough to raise the barrier, and its way in lay within about 30 kJ/mol of that top, ωB97M-V at 25 °C settles it for all methods. Every method's barrier is along the path that is lowest by ωB97M-V, which needn't be its own lowest. Rates are Eyring's, with no tunnelling or recrossing. The continuum is that of pure water at 25 °C at every temperature, which is a rough stand-in for a hot or concentrated bath, and its own entropy is counted in the energy. Bringing molecules together costs a gas's entropy here, so a barrier from the separate reactants probably grows too fast with temperature, by roughly 15 kJ/mol in 100 K, and these rates give no reliable activation energy."}, "known_errors": "These calculations missed their check against measurements, in every method. On 31 measured rates of molecules in water, ωB97M-V's barriers are 13 kJ/mol (17%) off on average, which is over a hundredfold in rate. It orders 49 of 53 clearly different pairs of molecules' rates rightly, but its differences are about as far off as the measured ones are large. Against 19 etch rates of Si, Ge and their compounds, each taken as one site's barrier, it's 27 kJ/mol (30%) off, and orders only 16 of 21 clear pairs rightly, so it doesn't predict selectivities. Its 22 activation energies are 30 kJ/mol (51%) too low on average. No molecule tested an oxidation, fluoride's attack on Si, or any bond of Si or Ge but Si–O, and nothing tested HfO₂, ZrO₂, a low-k film or any III–V compound but AlN. For metals, ωB97M-V's barriers are 15 kJ/mol (29%) too low on average for eight exchanges on dissolved Al and Ga. Against nine etch rates of metals' oxides they are 44 (54%) too low, and order only 8 of 14 clear pairs rightly. Water's own path also runs in such a bath, so a barrier above water's doesn't mean that this etchant slows the step. In our own tests, three new searches in place of the one, with an earlier and less thorough way of following them up, moved 102 barriers by 4 kJ/mol (6%) on average, 13 of them by over 10, and by at most 26. Converging and vibrating the structures again in a triple-zeta basis on every atom moved 21 smaller cases' barriers by 1.2 kJ/mol (1.4%) on average, and by at most 4. The forces leave out the grid's response. Adding it, on a finer grid, moved 34 structures' free energies by 0.3 kJ/mol on average (0.4% of a typical barrier), and by at most 3.", "separate_reactants": {"about": "The zero of every level is the cluster alone at 1 mol/L, and the etchant together with its waters at 1 mol/L, each in the continuum. Its metal has taken up no more water there, so the other levels include any that it then binds.", "cluster": {"centre": "Al2", "centre's_charge": 1.28, "centre's_neighbours": [{"atoms": "Al2–Sb5", "group": "SbH₂, which leaves", "length_ang": 2.67, "bond_order": 0.86, "charge": -0.09}, {"atoms": "Al2–O1", "group": "OH", "length_ang": 1.747, "bond_order": 0.64, "charge": -0.99, "hydrogen_bonds_accepted": 0, "angle_from_the_leaving_atom": 115}, {"atoms": "Al2–O3", "group": "OH", "length_ang": 1.747, "bond_order": 0.65, "charge": -0.99, "hydrogen_bonds_accepted": 0, "angle_from_the_leaving_atom": 119}, {"atoms": "Al2–O4", "group": "OH₂", "length_ang": 1.916, "bond_order": 0.35, "charge": -0.7, "hydrogen_bonds_accepted": 0, "angle_from_the_leaving_atom": 108}], "highest_filled_eV": -8.032, "lowest_empty_eV": 0.6}, "etchant_with_its_waters": {"molecules": "OH⁻ + 3 H₂O", "highest_filled_eV": -9.85}}, "mechanism": "hydrolysis, in which the metal's uptake of water isn't counted as a step of its own", "lowest_path_found": [{"point": "the reactants' complex", "molecules": "AlSbH₅O₃⁻ + 4 H₂O", "free_energy_at_25_C_kJ_per_mol": {"ωB97M-V": -63.7, "PBE0-D3(BJ)": -65.2, "r²SCAN-D4": -68.0, "LC-ωPBE-D3(BJ)": -57.4, "ωB97M-V in C-PCM": -88.3}, "energy_without_thermal_terms_by_ωB97M-V_kJ_per_mol": -145.9, "centre": "Al2", "centre's_charge": 1.25, "centre's_neighbours": [{"atoms": "Al2–Sb5", "group": "SbH₂, which leaves", "length_ang": 2.698, "bond_order": 0.82, "charge": -0.12}, {"atoms": "Al2–O1", "group": "OH", "length_ang": 1.777, "bond_order": 0.58, "charge": -0.95, "hydrogen_bonds_accepted": 1, "angle_from_the_leaving_atom": 113}, {"atoms": "Al2–O3", "group": "OH", "length_ang": 1.775, "bond_order": 0.58, "charge": -0.95, "hydrogen_bonds_accepted": 1, "angle_from_the_leaving_atom": 111}, {"atoms": "Al2–O4", "group": "OH", "length_ang": 1.777, "bond_order": 0.58, "charge": -0.95, "hydrogen_bonds_accepted": 1, "angle_from_the_leaving_atom": 110}]}, {"point": "saddle 1", "what": "Between the two ends of its descents, Al2–Sb5 breaks.", "unstable_mode_per_cm": "36i", "that_mode_mostly_changes": ["Al2–Sb5"], "free_energy_at_25_C_kJ_per_mol": {"ωB97M-V": -60.6, "PBE0-D3(BJ)": -55.8, "r²SCAN-D4": -62.3, "LC-ωPBE-D3(BJ)": -47.4, "ωB97M-V in C-PCM": -84.2}, "energy_without_thermal_terms_by_ωB97M-V_kJ_per_mol": -140.3, "centre": "Al2", "centre's_charge": 1.44, "centre's_neighbours": [{"atoms": "Al2–Sb5", "group": "SbH₂, which leaves", "length_ang": 3.574, "bond_order": 0.24, "charge": -0.51}, {"atoms": "Al2–O1", "group": "OH₂", "length_ang": 1.88, "bond_order": 0.39, "charge": -0.73, "hydrogen_bonds_accepted": 0, "angle_from_the_leaving_atom": 179}, {"atoms": "Al2–O3", "group": "OH", "length_ang": 1.769, "bond_order": 0.58, "charge": -0.94, "hydrogen_bonds_accepted": 1, "angle_from_the_leaving_atom": 81}, {"atoms": "Al2–O4", "group": "OH", "length_ang": 1.753, "bond_order": 0.63, "charge": -1.0, "hydrogen_bonds_accepted": 0, "angle_from_the_leaving_atom": 83}, {"atoms": "Al2–O8", "group": "OH", "length_ang": 1.767, "bond_order": 0.58, "charge": -0.94, "hydrogen_bonds_accepted": 1, "angle_from_the_leaving_atom": 82}]}, {"point": "intermediate 1", "what": "an intermediate with the bond broken, and no new group other than water on the metal", "molecules": "AlH₅O₄ + SbH₂⁻ + 3 H₂O", "free_energy_at_25_C_kJ_per_mol": {"ωB97M-V": -72.9, "PBE0-D3(BJ)": -70.2, "r²SCAN-D4": -79.4, "LC-ωPBE-D3(BJ)": -60.1, "ωB97M-V in C-PCM": -96.8}, "energy_without_thermal_terms_by_ωB97M-V_kJ_per_mol": -149.7, "centre": "Al2", "centre's_charge": 1.54, "centre's_neighbours": [{"atoms": "Al2–Sb5", "group": "SbH₂, which leaves", "length_ang": 4.484, "bond_order": 0, "charge": -0.53}, {"atoms": "Al2–O1", "group": "OH", "length_ang": 1.743, "bond_order": 0.65, "charge": -0.99, "hydrogen_bonds_accepted": 0, "angle_from_the_leaving_atom": 84}, {"atoms": "Al2–O3", "group": "OH₂", "length_ang": 1.847, "bond_order": 0.41, "charge": -0.76, "hydrogen_bonds_accepted": 0, "angle_from_the_leaving_atom": 46}, {"atoms": "Al2–O4", "group": "OH", "length_ang": 1.755, "bond_order": 0.6, "charge": -0.95, "hydrogen_bonds_accepted": 1, "angle_from_the_leaving_atom": 153}, {"atoms": "Al2–O6", "group": "OH", "length_ang": 1.754, "bond_order": 0.6, "charge": -0.95, "hydrogen_bonds_accepted": 1, "angle_from_the_leaving_atom": 80}]}, {"point": "saddle 2", "what": "Between the two ends of its descents, H12 moves from O4 to Sb5.", "unstable_mode_per_cm": "1292i", "that_mode_mostly_changes": ["O4–H12", "Sb5–H12"], "free_energy_at_25_C_kJ_per_mol": {"ωB97M-V": -62.1, "PBE0-D3(BJ)": -62.9, "r²SCAN-D4": -78.8, "LC-ωPBE-D3(BJ)": -51.9, "ωB97M-V in C-PCM": -85.0}, "energy_without_thermal_terms_by_ωB97M-V_kJ_per_mol": -125.7, "centre": "Al2", "centre's_charge": 1.52, "centre's_neighbours": [{"atoms": "Al2–Sb5", "group": "SbH₃, which leaves", "length_ang": 4.291, "bond_order": 0, "charge": -0.19}, {"atoms": "Al2–O1", "group": "OH", "length_ang": 1.764, "bond_order": 0.59, "charge": -0.95, "hydrogen_bonds_accepted": 1, "angle_from_the_leaving_atom": 81}, {"atoms": "Al2–O3", "group": "OH", "length_ang": 1.753, "bond_order": 0.64, "charge": -0.99, "hydrogen_bonds_accepted": 0, "angle_from_the_leaving_atom": 85}, {"atoms": "Al2–O4", "group": "OH", "length_ang": 1.805, "bond_order": 0.48, "charge": -0.85, "hydrogen_bonds_accepted": 1, "angle_from_the_leaving_atom": 45}, {"atoms": "Al2–O6", "group": "OH", "length_ang": 1.766, "bond_order": 0.58, "charge": -0.95, "hydrogen_bonds_accepted": 1, "angle_from_the_leaving_atom": 156}], "other_changing_bonds": [{"atoms": "O4–H12", "length_ang": 1.29, "bond_order": 0.35}, {"atoms": "Sb5–H12", "length_ang": 1.985, "bond_order": 0.58}]}, {"point": "the products' complex", "molecules": "AlH₄O₄⁻ + SbH₃ + 3 H₂O", "free_energy_at_25_C_kJ_per_mol": {"ωB97M-V": -135.7, "PBE0-D3(BJ)": -119.7, "r²SCAN-D4": -134.0, "LC-ωPBE-D3(BJ)": -124.9, "ωB97M-V in C-PCM": -147.7}, "energy_without_thermal_terms_by_ωB97M-V_kJ_per_mol": -196.9, "centre": "Al2", "centre's_charge": 1.5, "centre's_neighbours": [{"atoms": "Al2–Sb5", "group": "SbH₃, which leaves", "length_ang": 4.185, "bond_order": 0, "charge": 0.35}, {"atoms": "Al2–O1", "group": "OH", "length_ang": 1.773, "bond_order": 0.58, "charge": -0.96, "hydrogen_bonds_accepted": 1}, {"atoms": "Al2–O3", "group": "OH", "length_ang": 1.763, "bond_order": 0.63, "charge": -0.99, "hydrogen_bonds_accepted": 0}, {"atoms": "Al2–O4", "group": "OH", "length_ang": 1.771, "bond_order": 0.57, "charge": -0.94, "hydrogen_bonds_accepted": 1}, {"atoms": "Al2–O6", "group": "OH", "length_ang": 1.771, "bond_order": 0.56, "charge": -0.95, "hydrogen_bonds_accepted": 1}], "imaginary_modes_counted_as_real_per_cm": ["5i"]}], "barrier": {"at_25_C_kJ_per_mol": {"ωB97M-V": 10.7, "PBE0-D3(BJ)": 9.4, "r²SCAN-D4": 5.7, "LC-ωPBE-D3(BJ)": 9.9, "ωB97M-V in C-PCM": 11.8}, "range_over_the_methods_kJ_per_mol": 6.1, "that_range_as_percent_of_ωB97M-V's_barrier": 57, "by_ωB97M-V_it_runs": "from intermediate 1 to saddle 2", "its_parts_by_ωB97M-V_kJ_per_mol": {"energy_in_a_vacuum": 20.0, "the_continuum": 4.0, "zero_point_energy": -13.6, "thermal_enthalpy": -0.5, "minus_T_times_entropy": 0.9}, "the_same_rise_by_the_structures'_B3LYP-D4_kJ_per_mol": 3.1}, "rates": [{"celsius": 25, "barrier_by_ωB97M-V_kJ_per_mol": 10.7, "log10_of_the_rate_per_second_with_1_mol_per_L_of_etchant": {"ωB97M-V": 10.9, "PBE0-D3(BJ)": 11.1, "r²SCAN-D4": 11.8, "LC-ωPBE-D3(BJ)": 11.1, "ωB97M-V in C-PCM": 10.7}}, {"celsius": 80, "barrier_by_ωB97M-V_kJ_per_mol": 10.9, "log10_of_the_rate_per_second_with_1_mol_per_L_of_etchant": {"ωB97M-V": 11.3, "PBE0-D3(BJ)": 11.4, "r²SCAN-D4": 12.0, "LC-ωPBE-D3(BJ)": 11.3, "ωB97M-V in C-PCM": 11.1}}], "net_reaction": {"about": "That bond's reaction with the neutral reagent, between separate molecules in the continuum with no explicit water, each at 1 mol/L but for water, which is pure. Against eight measured equilibria, ωB97M-V's net reactions are 28 kJ/mol (109%) too favourable for the four in which HF replaces a borate's OH, and 6 (47%) off on average for the rest.", "smiles": "O + [OH][Al]([OH])(<-[OH2])[SbH2] >> [OH][Al]([OH])([OH])<-[OH2] + [SbH3]", "free_energy_at_25_C_kJ_per_mol": {"ωB97M-V": -87.1, "PBE0-D3(BJ)": -72.1, "r²SCAN-D4": -87.2, "LC-ωPBE-D3(BJ)": -78.2, "CCSD(T)": -83.8, "ωB97M-V in C-PCM": -84.8}, "energy_without_thermal_terms_by_ωB97M-V_kJ_per_mol": -67.0}, "starts_in_the_search": 11563, "series": ["Al(OH)₂(H₂O) bound to an element of group V, in which what changes is the group that leaves", "M(OH)₂(H₂O)–SbH₂, in which what changes is the element M", "Al(OH)₂(H₂O)–SbH₂ with each etchant"], "structures_ang": {"the separate cluster": ["O 2.089 0.196 0.515", "Al 0.450 0.188 -0.092", "O 0.318 0.908 -1.678", "O -0.351 1.629 0.884", "Sb -0.935 -2.030 0.450", "H 2.297 -0.392 1.254", "H 0.260 0.312 -2.437", "H -1.242 1.931 0.632", "H -0.315 1.627 1.857", "H -0.281 -2.863 -0.909", "H -2.290 -1.507 -0.477"], "the reactants' complex": ["O 0.839 -1.476 -0.523", "Al -0.126 -1.335 0.961", "O -1.662 -0.551 0.539", "O 0.740 -0.231 2.052", "Sb -0.567 -3.703 2.177", "O 1.716 0.940 -1.422", "O 0.885 2.255 0.926", "O -0.475 1.770 -2.818", "O -1.655 2.050 -0.270", "H 1.562 -2.119 -0.503", "H -2.288 -1.073 0.018", "H 0.414 -0.183 2.961", "H 0.864 1.386 1.404", "H -1.274 -4.419 0.777", "H 0.980 -4.341 1.761", "H 1.552 1.485 -0.618", "H -0.023 2.324 0.550", "H 1.437 0.031 -1.135", "H 0.373 1.480 -2.389", "H -0.260 2.603 -3.264", "H -1.334 2.010 -1.198", "H -1.700 1.099 0.013"], "saddle 1": ["O 1.617 -0.849 -0.853", "Al 0.521 -0.797 0.674", "O 0.611 0.929 1.049", "O 1.451 -1.903 1.665", "Sb -1.626 -0.745 3.532", "O -1.590 -0.689 -2.640", "O 0.783 0.661 -2.732", "O -0.949 -1.363 -0.128", "O 0.424 2.702 -0.950", "H 2.576 -0.767 -0.730", "H 0.123 1.164 1.854", "H 1.346 -0.249 -1.649", "H 1.100 -1.993 2.564", "H -1.063 0.869 3.824", "H -0.321 -1.379 4.479", "H -2.379 -0.127 -2.614", "H 0.622 1.479 -2.196", "H -1.416 -0.941 -1.689", "H -0.113 0.248 -2.828", "H -1.700 -1.406 0.483", "H -0.470 3.074 -0.949", "H 0.451 2.082 -0.167"], "intermediate 1": ["O 3.081 0.287 0.104", "Al 1.494 -0.366 -0.201", "O 0.430 1.013 -0.813", "O 1.532 -1.581 -1.467", "Sb 0.061 3.488 1.588", "O 0.597 -0.978 1.177", "O -1.906 -0.039 1.526", "O -1.973 0.130 -1.242", "O -0.987 -2.248 -2.213", "H 3.160 0.987 0.766", "H 0.336 1.796 -0.165", "H -0.043 -2.067 -1.956", "H 2.087 -1.417 -2.242", "H 0.968 2.540 2.718", "H -1.412 2.778 2.168", "H 0.935 -1.736 1.672", "H -0.991 -0.423 1.466", "H -1.747 0.899 1.735", "H -0.524 0.734 -1.053", "H -2.129 0.012 -0.273", "H -1.734 -0.770 -1.577", "H -1.237 -3.042 -1.717"], "saddle 2": ["O 1.514 -0.495 -0.347", "Al 0.105 -1.512 -0.043", "O 0.382 -2.903 0.987", "O -1.073 -0.430 0.793", "Sb 0.102 0.708 3.630", "O -0.525 -2.043 -1.605", "O -1.442 1.794 -0.798", "O -1.303 0.129 -3.020", "O 1.207 2.144 0.030", "H 2.239 -0.839 -0.884", "H 0.663 -2.728 1.895", "H -0.635 0.027 1.917", "H -1.315 0.382 0.276", "H 1.634 -0.050 3.381", "H 0.696 2.177 2.934", "H -1.224 -2.711 -1.605", "H -0.514 2.047 -0.582", "H -1.375 1.283 -1.640", "H -1.007 -0.699 -2.552", "H -0.588 0.337 -3.639", "H 1.074 2.206 0.993", "H 1.386 1.176 -0.121"], "the products' complex": ["O -0.183 -2.453 1.392", "Al 0.339 -1.415 0.054", "O 1.118 -2.439 -1.151", "O 1.390 -0.178 0.765", "Sb 0.965 1.729 -2.636", "O -0.988 -0.468 -0.639", "O -1.955 1.306 1.152", "O 0.662 2.358 1.195", "O -1.652 -0.783 3.055", "H -0.679 -3.252 1.167", "H 1.410 -1.992 -1.958", "H 1.759 2.260 -4.071", "H -1.500 -0.856 -1.361", "H -0.418 1.250 -3.538", "H 1.661 0.166 -2.783", "H -1.716 0.661 0.436", "H -1.795 -0.016 2.457", "H -1.122 1.816 1.256", "H 0.772 2.784 0.330", "H 0.969 1.420 1.040", "H 2.106 -0.478 1.340", "H -1.142 -1.420 2.499"]}, "run_times": ["search by a learned potential (OrbMol-v2) plus a model of solvation, 6 runs (11 to 22 atoms): 68 to 2,066 s each on 16 vCPUs (AMD EPYC).", "convergence of saddles, with the descents to their ends, by B3LYP-D4 in C-PCM water, in PySCF, 2 runs (22 atoms): 646 to 656 s each on 8 vCPUs (AMD EPYC).", "relaxation of the lowest candidates by B3LYP-D4 in C-PCM water, in PySCF, 3 runs (22 atoms): 307 to 407 s each on 8 vCPUs (AMD EPYC).", "vibrations by B3LYP-D4 in C-PCM water, in PySCF, 5 runs (22 atoms): 415 to 883 s each on 16 vCPUs (AMD EPYC, Intel Xeon).", "def2-TZVPD single points in PySCF, in four functionals in SMD water, and in ωB97M-V also in C-PCM and a vacuum, 10 runs (3 to 22 atoms): 18 to 707 s each on 4 vCPUs (AMD EPYC, Intel Xeon).", "relaxation of the lowest candidates by B3LYP-D4 in C-PCM water, in PySCF, 5 runs (3 to 11 atoms): 12 to 148 s each on 4 vCPUs (AMD EPYC).", "vibrations by B3LYP-D4 in C-PCM water, in PySCF, 5 runs (3 to 11 atoms): 7 to 202 s each on 4 vCPUs (AMD EPYC).", "search by a learned potential (OrbMol-v2) plus a model of solvation, 3 runs (3 to 10 atoms): 10 to 229 s each on 4 vCPUs (AMD EPYC)."]}